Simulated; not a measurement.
{"formula": "Tl3AsS3", "space_group": "R3m", "property": "dielectric response", "method": {"name": "r²SCAN perturbation theory for the field, and r²SCAN+rVV10 finite displacements for the vibrations, at 0 K", "program": "dft", "known_error": "In our tests against measurements, in r²SCAN, electronic permittivities of main-group and closed-shell compounds were typically 4% too high (65 crystals), and static ones from 20 to 40 were 16% off (20, mostly measured at room temperature)."}, "notes": ["In our tests on crystals that have gaps under 1.5 eV and no Pb or Bi, the electronic permittivity was up to 40% off.", "The indices and the reflectance, at normal incidence, hold well below the gap and above the vibrations, and the polarisability is by Clausius and Mossotti's relation. A single permittivity is a mean over directions, and the single index and the reflectance follow from the mean electronic permittivity. The principal indices are listed lowest first, and the birefringence is their spread.", "Tensors have x along a and y in the plane of a and b, and a Born tensor is that of the atom at its site's listed position, with a row for each direction of the field.", "The listed frequencies are harmonic, at Γ and transverse, with each degenerate set given once. Stability away from Γ wasn't calculated.", "The static permittivity is for a cell that keeps its shape, so it leaves out any part from a piezoelectric strain.", "The values leave out spin–orbit coupling.", "The remaining notes are on the crystal's structure and ground state.", "Without spin–orbit coupling, a narrow gap in r²SCAN+rVV10 of a compound of Sb, Te, Hg or Tl can be too wide as well as too narrow."], "caution": "Some of these results are doubtful; see the notes after them.", "values": {"static_permittivity": 22.4, "electronic_permittivity": 8.96, "ionic_permittivity": 13.4, "refractive_index": 2.99, "principal_refractive_indices": [2.853, 3.06, 3.06], "birefringence": 0.206, "reflectance_below_the_gap": 0.249, "electronic_polarisability_Å3_per_formula_unit": 32.0, "static_permittivity_tensor": [[23.9, 0, 0], [0, 23.9, 0], [0, 0, 19.2]], "electronic_permittivity_tensor": [[9.36, 0, 0], [0, 9.36, 0], [0, 0, 8.14]], "born_charges_e": [{"site": "Tl", "mean": 2.07, "tensor": [[2.04, 0, 0.57], [0, 2.04, -0.33], [0.38, -0.22, 2.12]]}, {"site": "As", "mean": 1.77, "tensor": [[2.64, 0, 0], [0, 2.64, 0], [0, 0, 0.03]]}, {"site": "S", "mean": -2.66, "tensor": [[-2.81, -0.2, 0.91], [-0.2, -3.04, -0.52], [0.08, -0.05, -2.13]]}], "infrared_active_frequencies_cm-1": [29, 45, 52, 74, 92, 110, 196, 214, 321, 355], "permittivity_that_each_adds": [0.34, 1.29, 0.93, 5.29, 2.41, 0.21, 1.88, 0.3, 0.71, 0.06], "other_optical_frequencies_cm-1": [41, 121], "highest_polar_longitudinal_frequency_cm-1": 360}, "measured": ["Measured: highest zone-centre phonon 357 cm⁻¹ (powder, 77 K, infrared absorption)."], "structure": {"cell": {"a": 9.561, "c": 7.005}, "sites": [["Tl", "9b", 0.1289, 0.8711, 0], ["As", "3a", 0, 0, 0.575], ["S", "9b", 0.1227, 0.8773, 0.4344]], "relaxed_in": "r²SCAN+rVV10", "starting_structure": "a measured one from the Crystallography Open Database"}, "ground_state": {"method": "r²SCAN+rVV10", "program": "dft", "energy_above_hull_meV_per_atom": 0, "magnetic_order": "none"}, "notes_on_the_results": {"notes": ["The least direct gap is only 1.15 eV in r²SCAN+rVV10, whose gaps are usually too narrow, so the electronic permittivity and the figures that grow with it may be too large. In our tests r²SCAN's ε∞ was 7% above measurement in GaAs, but 29% in Cu₂O, whose band edge has d states.", "Of the 13.4 that the ions add to the mean permittivity, 5.29 comes from the vibration at 74 cm⁻¹ (kinetic energy 40% As, 31% S and 30% Tl), 2.41 from that at 92 cm⁻¹ (36% As, 35% Tl and 29% S) and 1.88 from that at 196 cm⁻¹ (88% S and 11% As). The lowest vibration that adds 0.1 or more is at 29 cm⁻¹ (85% Tl and 15% S), and adds 0.34. The polar vibrations' mean frequency, weighted by what each adds and taken over inverse squares, is 70 cm⁻¹.", "The lowest optical vibration's kinetic energy is 85% Tl and 15% S, and the highest one's 79% S and 21% As."]}, "run_times": {"this_property": ["r²SCAN+rVV10 finite-difference Γ-point phonons with their ground state (7 atoms, 180 k-points): 48 s on 16 vCPUs (AMD EPYC).", "r²SCAN DFPT permittivity and Born charges with their ground state (7 atoms, 180 k-points, further k-points of its own for the field's response): 19 s on 16 vCPUs (AMD EPYC).", "Together these used 18 vCPU-minutes."]}}